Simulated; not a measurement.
{"formula": "SbTe3O8", "space_group": "Ia-3", "property": "orbital make-up of the electronic states", "method": {"name": "r²SCAN, with Löwdin's projections of the states", "program": "our DFT code", "known_error": "In our tests on 61 crystals, our DFT code and VASP agreed within 0.05 eV on a centre and 1 point on a share nine times in ten, but another choice of orbitals often changes a share by 10 to 60% of itself, and typically moves a centre by 0.1 eV, or by 0.3 for an early metal's d and 0.7 for a metal's p."}, "notes": ["Our DFT code projects the states on free atoms' orbitals, made orthogonal by Löwdin's method, and our own script averages over energy, so counts and shares are approximate.", "A shell's centre is the mean energy of the middle 80% of its filled states, over all its element's atoms, and its marks are the means around their 10% and 90% points. Its count includes its share of the bonds, so a formally empty shell has one too.", "What a shell has below the lowest energy that is counted, as in the 2s bands of N, O and F, is left out, so its count can be short.", "Energies are from the valence-band top, and states are counted down to −12 eV, or −17 for Sb 5s and Te 5s. A shell may have gaps between its marks, so its centre is a mean and needn't be a level. Weight in a distant band can pull a mark far out, and the centre too.", "The shares of the highest filled and the lowest empty state are means over any states that are degenerate with them. Those within 0.3 eV can differ, since a flatter band nearby can outweigh that state.", "The rest of the states lies in shells that aren't named, such as most elements' outer s, or in no orbital, as between the atoms.", "These states are calculated without spin–orbit coupling, which would split Sb 5p and Te 5p.", "The remaining notes are on the crystal's structure and ground state.", "r²SCAN can choose the wrong magnetic order, or give one to a crystal that really has none."], "caution": "The crystal's structure or ground state is in some doubt; see the notes after the results.", "structure": {"cell": {"a": 11.406}, "sites": [["Sb", "8a", 0, 0, 0], ["Te", "24d", 0.201, 0, 0.25], ["O", "16c", 0.1636, 0.1636, 0.1636], ["O", "48e", 0.0685, 0.1403, 0.597]], "relaxed_in": "r²SCAN", "starting_structure": "a calculated one from the Materials Project"}, "values": {"filled_shells": {"Sb 5s": {"electrons_per_atom": 1.2, "centre_eV": -8.1, "lower_mark_eV": -12.9, "upper_mark_eV": 0.0}, "Sb 5p": {"electrons_per_atom": 1.1, "centre_eV": -7.07, "lower_mark_eV": -8.7, "upper_mark_eV": -4.6}, "Te 5s": {"electrons_per_atom": 1.4, "centre_eV": -10.58, "lower_mark_eV": -13.0, "upper_mark_eV": -3.2}, "Te 5p": {"electrons_per_atom": 1.9, "centre_eV": -6.42, "lower_mark_eV": -8.5, "upper_mark_eV": -2.9}, "O 2p": {"electrons_per_atom": 4.8, "centre_eV": -4.95, "lower_mark_eV": -7.9, "upper_mark_eV": -3.2}}, "shares_within_0.3_eV_of_the_valence_band_top_percent": {"O 2p": 35, "Sb 5s": 32, "Te 5p": 20, "the rest": 12}, "shares_within_0.3_eV_of_the_conduction_band_bottom_percent": {"O 2p": 35, "Sb 5s": 30, "Te 5p": 22, "Te 5s": 1, "the rest": 12}, "shares_of_the_highest_filled_state_percent": {"O 2p": 37, "Sb 5s": 32, "Te 5p": 19, "Te 5s": 1, "the rest": 11}, "shares_of_the_lowest_empty_state_percent": {"O 2p": 34, "Sb 5s": 30, "Te 5p": 22, "Te 5s": 1, "the rest": 13}}, "ground_state": {"method": "r²SCAN", "program": "our DFT code", "energy_above_hull_meV_per_atom": 74, "magnetic_order": "antiferromagnetic"}, "notes_on_the_results": {"notes": ["The remaining notes are on the crystal's structure and ground state.", "Each spin is spread over several atoms or lies between them. The spin density's absolute value adds up to 0.76 μB per formula unit, and the moments within atomic spheres, without their signs, to 0.46. The state that counts as parallel spins has a net moment of 0.72 μB per formula unit.", "The ground state's band edges weren't searched for again with spin–orbit coupling, so its gap with that may be too wide.", "In r²SCAN, a gap as narrow as this crystal's is often half the real one, or less."]}, "run_times": {"this_property": ["Our DFT code, r²SCAN single point with density of states (96 atoms, 3×3×3 k-mesh, 5×5×5 k-mesh for the density of states, spin-polarised): 8.0 min on 16 vCPUs (Intel Xeon)."]}}